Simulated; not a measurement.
{"formula": "GaTiSnCl6", "space_group": "C2", "property": "orbital make-up of the electronic states", "method": {"name": "r²SCAN+U+rVV10 (U = 1.4 eV on Ti), with Löwdin's projections of the states", "program": "our DFT code", "known_error": "In our tests on eleven compounds of Cr to Ni, VASP's U, which acts on other orbitals than our DFT code's, gave the d states 1 to 9 points more of the valence edge, in one made the lowest empty state another band's, and moved the d states' centre up by up to 0.4 eV and the anion's p down by up to 0.6 in the five where those were compared, while another choice of orbitals often changes a share by 10 to 60% of itself."}, "notes": ["Our DFT code projects the states on free atoms' orbitals, made orthogonal by Löwdin's method, and our own script averages over energy, so counts and shares are approximate.", "A shell's centre is the mean energy of the middle 80% of its filled states, over all its element's atoms, and its marks are the means around their 10% and 90% points. Its count includes its share of the bonds, so a formally empty shell has one too.", "Energies are from the valence-band top, and states are counted down to −17 eV. A shell may have gaps between its marks, so its centre is a mean and needn't be a level. Weight in a distant band can pull a mark far out, and the centre too.", "The U lowers the filled states of the shell that it acts on and raises the empty ones, so these figures depend on its size.", "The shares of the highest filled and the lowest empty state are means over any states that are degenerate with them. Those within 0.3 eV can differ, since a flatter band nearby can outweigh that state.", "The rest of the states lies in shells that aren't named, such as most elements' outer s, or in no orbital, as between the atoms. Most metals' empty p shells aren't projected on, so their neighbours' counts and shares take in part of that weight.", "These states are calculated without spin–orbit coupling, which would split Sn 5p.", "The remaining notes are on the crystal's structure and ground state.", "In our tests on five chlorides and bromides, the gap in r²SCAN with a U was up to 1.5 eV too narrow.", "r²SCAN+U+rVV10 can choose the wrong magnetic order, or give one to a crystal that really has none.", "A U can give moments to a compound with one d electron that really has none, as it does the metal SrVO₃, and VO₂, whose ions really pair.", "With a U, an order of the d orbitals can distort a crystal far more than it really does."], "caution": "The crystal's structure or ground state is in some doubt; see the notes after the results.", "values": {"filled_shells": {"Ga 4s": {"electrons_per_atom": 1.9, "centre_eV": -3.39, "lower_mark_eV": -5.7, "upper_mark_eV": -1.1}, "Ga 4p": {"electrons_per_atom": 0.8, "centre_eV": null, "lower_mark_eV": null, "upper_mark_eV": -2.1}, "Ti 3d": {"electrons_per_atom": 2.4, "centre_eV": -2.66, "lower_mark_eV": null, "upper_mark_eV": -0.3}, "Sn 5s": {"electrons_per_atom": 1.9, "centre_eV": -5.15, "lower_mark_eV": -8.1, "upper_mark_eV": -0.9}, "Sn 5p": {"electrons_per_atom": 1.3, "centre_eV": null, "lower_mark_eV": null, "upper_mark_eV": -2.4}, "Cl 3p": {"electrons_per_atom": 5.4, "centre_eV": -3.4, "lower_mark_eV": -4.9, "upper_mark_eV": -2.0}}, "shares_within_0.3_eV_of_the_valence_band_top_percent": {"Ti 3d": 60, "Cl 3p": 27, "Sn 5s": 5, "Ga 4s": 3, "Sn 5p": 3, "Ga 4p": 1, "the rest": 1}, "shares_within_0.3_eV_of_the_conduction_band_bottom_percent": {"Ti 3d": 85, "Cl 3p": 10, "Ga 4p": 2, "Sn 5p": 1, "the rest": 2}, "shares_of_the_highest_filled_state_percent": {"Ti 3d": 54, "Cl 3p": 31, "Sn 5s": 5, "Ga 4s": 5, "Sn 5p": 2, "Ga 4p": 1, "the rest": 1}, "shares_of_the_lowest_empty_state_percent": {"Ti 3d": 87, "Cl 3p": 7, "Ga 4p": 2, "Sn 5p": 2, "the rest": 2}, "other_spins_edge_below_the_valence_band_top_eV": 0.62, "other_spins_edge_above_the_conduction_band_bottom_eV": 0.6, "top_and_bottom_have_opposite_spins": false}, "structure": {"cell": {"a": 7.357, "b": 11.058, "c": 6.077, "beta": 91.56}, "sites": [["Ga", "2a", 0, 0, 0], ["Ti", "2b", 0, 0.3227, 0.5], ["Sn", "2b", 0, 0.6714, 0.5], ["Cl", "4c", 0.1461, 0.4861, 0.7252], ["Cl", "4c", 0.1669, 0.1682, 0.723], ["Cl", "4c", 0.2371, 0.3212, 0.2442]], "relaxed_in": "r²SCAN+U+rVV10 (U = 1.4 eV on Ti)", "starting_structure": "a calculated one from the Alexandria database"}, "ground_state": {"method": "r²SCAN+U+rVV10", "program": "our DFT code", "energy_above_hull_meV_per_atom": 85, "magnetic_order": "ferromagnetic", "kind_of_order_is_decided_in_this_method": false}, "notes_on_the_results": {"notes": ["Part of Ga 4p lies far down, among the s bands, which pull its lower mark down to −15.7 eV, and can pull its centre too, which comes out at −6.07 eV, so neither is given as a value.", "Part of Sn 5p lies far down, among the s bands, which pull its lower mark down to −15.7 eV, and can pull its centre too, which comes out at −5.75 eV, so neither is given as a value.", "Part of Ti 3d lies far down, among the s bands, which pull its lower mark down to −7.5 eV, so that isn't given as a value.", "The remaining notes are on the crystal's structure and ground state.", "The crystal's relaxation began in space group P312 with 9 atoms in the primitive cell, and didn't keep that symmetry.", "The magnetic order is undecided, since the lowest states are too close to rank with confidence.", "The gap depends on the order: in r²SCAN+U+rVV10 and on the same k-points, another state, with opposed spins and no net moment, has a gap that is 0.16 eV wider.", "The electrons with a U may settle in several states, and this is the lowest that a search found in this cell."]}, "run_times": {"this_property": ["Our DFT code, r²SCAN+U+rVV10 single point with density of states (9 atoms, 4×4×4 k-mesh, 9×9×9 k-mesh for the density of states, spin-polarised): 89 s on 16 vCPUs (Intel Xeon)."]}}